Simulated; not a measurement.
{"material": "amorphous Y₀.₆Si₀.₄O₁.₇ on SiGe", "family": "amorphous insulators on silicon, germanium and other cubic channels", "design": {"channel": "SiGe", "host": "Y", "guest": "Si", "share": 0.4, "nitrogen": 0}, "what": "one cell of amorphous Y₀.₆Si₀.₄O₁.₇", "formula": "Y24O68Si16", "method": "Quenched from the melt with the learned potential PET-MAD, which also gave the vibrations, and relaxed with its cell in r²SCAN (our DFT code). The gap with vibrations is from one snapshot, so its difference from the gap at rest is noisy. A gap is at Γ. It passes over one filled level for every 20 anions, and up to as many empty ones that are spread over fewer than ten atoms. The optical permittivity is from r²SCAN in VASP.", "check_against_measurements": {"summary": "This method failed its check, against internal photoemission from one group on 12 channels and photoemission from seven groups on silicon. Between channels, a change in the insulator's conduction edge over the channel's valence edge was 0.68 eV off (root mean square), where 0.5 was allowed and predicting no change gives 0.70. A change of insulator was 0.69 eV off for electrons, against 0.64, and 0.87 for holes, against 0.92. Without silica, both were about twice as far off as predicting no change. Against internal photoemission, the conduction edges of insulators other than silica lay 0.5 eV too low on silicon, on average, and 0.5 eV too high on germanium. Barriers for holes were 0.7 eV too high on average, and Al₂O₃'s and HfO₂'s on silicon 0.9 to 2.3 eV too high. Nine of the alloy channels weren't compared, SiGe among them. The channel's gap, which the barrier for electrons subtracts, is unchecked, as are the density, the permittivity and the bonds.", "properties": {}}, "caveats": ["By our own rule, a cell is partly crystallised if its cations' strongest Bragg peak is over half a perfect crystal's. Glassy ones have 0.15 to 0.4 of it, and some lie between.", "The hybrid's gaps of these glasses can miss those of real films by about 2 eV either way. Silica's is 9.9 eV against a measured 8.9 (Afanas'ev and Stesmans, 2000)."], "quench_ps": 13.8, "partly_crystallised": false, "density_g_cm3": 4.091, "optical_permittivity_zz": 3.167, "gap_ev": {"r2scan": 4.722, "hse06": 5.762, "dielectric_dependent_pbe0": 7.121, "dielectric_dependent_pbe0_with_vibrations": 6.663}, "cations": {"Si": {"anions_around": 4.0, "median_bond_angstrom": 1.628}, "Y": {"anions_around": 6.708, "median_bond_angstrom": 2.327}}, "largest_force_left_ev_angstrom": 0.048, "structure_from_learned_potential": {"lattice_angstrom": [[11.457, 0.0, 0.0], [0.0, 11.457, 0.0], [0.0, 0.0, 11.457]], "sites_fractional": [["O", 0.2504, 0.1187, 0.9773], ["O", 0.5581, 0.763, 0.429], ["O", 0.1738, 0.0945, 0.3326], ["O", 0.5168, 0.4906, 0.1688], ["O", 0.4634, 0.0252, 0.0692], ["O", 0.7265, 0.6888, 0.0431], ["Y", 0.6145, 0.102, 0.6689], ["Y", 0.8432, 0.112, 0.951], ["Y", 0.4003, 0.6438, 0.6988], ["O", 0.015, 0.9585, 0.9426], ["Y", 0.9075, 0.7779, 0.0147], ["O", 0.5045, 0.807, 0.1361], ["O", 0.9925, 0.6491, 0.666], ["Y", 0.6897, 0.8617, 0.1497], ["Y", 0.3676, 0.3115, 0.7347], ["O", 0.6111, 0.3149, 0.2859], ["Si", 0.4424, 0.9257, 0.1688], ["Y", 0.235, 0.2697, 0.2691], ["O", 0.9586, 0.0961, 0.7779], ["O", 0.4048, 0.6074, 0.5082], ["Si", 0.0644, 0.0118, 0.3626], ["Si", 0.7511, 0.5512, 0.0238], ["Y", 0.6555, 0.9354, 0.4551], ["O", 0.7395, 0.4638, 0.1456], ["O", 0.7655, 0.0763, 0.5405], ["O", 0.9739, 0.0316, 0.2521], ["Si", 0.9627, 0.7451, 0.7662], ["O", 0.1788, 0.0025, 0.779], ["O", 0.6618, 0.4927, 0.929], ["O", 0.1408, 0.2826, 0.097], ["Si", 0.6103, 0.2019, 0.9049], ["O", 0.72, 0.2254, 0.8149], ["O", 0.8899, 0.5368, 0.9978], ["O", 0.7909, 0.7852, 0.4626], ["Y", 0.9367, 0.7496, 0.3583], ["O", 0.3112, 0.8549, 0.986], ["Si", 0.2585, 0.2569, 0.0169], ["O", 0.9432, 0.2772, 0.9254], ["O", 0.1348, 0.6175, 0.3548], ["Si", 0.8556, 0.114, 0.254], ["O", 0.9896, 0.0414, 0.4803], ["O", 0.9254, 0.5462, 0.3465], ["O", 0.568, 0.0726, 0.857], ["Y", 0.8982, 0.4027, 0.4806], ["Y", 0.9466, 0.3629, 0.0821], ["Si", 0.3871, 0.5286, 0.2189], ["Si", 0.0375, 0.9833, 0.8014], ["O", 0.1835, 0.2211, 0.7052], ["O", 0.8303, 0.7487, 0.8123], ["O", 0.6021, 0.6433, 0.6861], ["Y", 0.2238, 0.7594, 0.2616], ["O", 0.5219, 0.0849, 0.4996], ["Y", 0.643, 0.7907, 0.8002], ["Y", 0.4538, 0.486, 0.9623], ["O", 0.9193, 0.2434, 0.5854], ["O", 0.0943, 0.3916, 0.3555], ["O", 0.3385, 0.3426, 0.5439], ["O", 0.3112, 0.5539, 0.1035], ["O", 0.8681, 0.2017, 0.3726], ["O", 0.0795, 0.4796, 0.8159], ["O", 0.6335, 0.9096, 0.6538], ["O", 0.237, 0.0385, 0.5555], ["Y", 0.5282, 0.1701, 0.1814], ["Si", 0.8856, 0.1347, 0.5039], ["O", 0.3952, 0.1877, 0.3291], ["O", 0.0931, 0.8732, 0.3584], ["O", 0.3651, 0.2678, 0.1132], ["O", 0.3343, 0.8162, 0.4228], ["O", 0.2169, 0.5814, 0.6516], ["Y", 0.1393, 0.5867, 0.9813], ["O", 0.3747, 0.1124, 0.7257], ["Si", 0.0553, 0.5153, 0.2946], ["Y", 0.3528, 0.0167, 0.4108], ["O", 0.8698, 0.1924, 0.1387], ["O", 0.2925, 0.6474, 0.8798], ["Y", 0.391, 0.0101, 0.887], ["O", 0.6524, 0.5234, 0.361], ["O", 0.7755, 0.9287, 0.9979], ["O", 0.108, 0.7724, 0.1077], ["O", 0.4522, 0.4809, 0.7681], ["Y", 0.2394, 0.4845, 0.4843], ["O", 0.7412, 0.0325, 0.2677], ["O", 0.5166, 0.9795, 0.2806], ["Si", 0.4288, 0.713, 0.417], ["O", 0.3042, 0.9297, 0.2093], ["Y", 0.1644, 0.9537, 0.0632], ["O", 0.0638, 0.5101, 0.1555], ["O", 0.5104, 0.299, 0.8896], ["O", 0.041, 0.7154, 0.8809], ["O", 0.3377, 0.4363, 0.3127], ["O", 0.5568, 0.2921, 0.6404], ["Y", 0.4977, 0.283, 0.4581], ["Si", 0.0859, 0.5428, 0.6903], ["Y", 0.685, 0.6356, 0.5127], ["Si", 0.6361, 0.4488, 0.2449], ["O", 0.5007, 0.679, 0.937], ["Si", 0.2386, 0.0924, 0.681], ["O", 0.767, 0.4723, 0.5909], ["O", 0.3955, 0.6536, 0.2884], ["O", 0.8599, 0.7945, 0.2027], ["O", 0.9999, 0.8739, 0.72], ["O", 0.0519, 0.4425, 0.5935], ["Y", 0.0146, 0.2876, 0.7522], ["Si", 0.382, 0.7523, 0.9173], ["O", 0.4253, 0.8268, 0.7989], ["Y", 0.6468, 0.4312, 0.741], ["O", 0.6608, 0.1871, 0.0346], ["O", 0.2808, 0.3557, 0.9173]]}, "structure_after_r2scan": {"lattice_angstrom": [[10.911, -0.001, 0.484], [-0.001, 11.483, -0.023], [0.484, -0.023, 11.916]], "sites_fractional": [["O", 0.2549, 0.1274, 0.9706], ["O", 0.5845, 0.7791, 0.3942], ["O", 0.1776, 0.1051, 0.3648], ["O", 0.5273, 0.4801, 0.1583], ["O", 0.4737, 0.0353, 0.0468], ["O", 0.7658, 0.6559, 0.0477], ["Y", 0.5905, 0.1168, 0.6615], ["Y", 0.8226, 0.0783, 0.9678], ["Y", 0.388, 0.6541, 0.6948], ["O", 0.0085, 0.9541, 0.9512], ["Y", 0.9107, 0.7866, 0.0509], ["O", 0.4684, 0.8158, 0.1513], ["O", 0.9652, 0.6339, 0.699], ["Y", 0.6668, 0.8502, 0.2061], ["Y", 0.3502, 0.3291, 0.7258], ["O", 0.6242, 0.3106, 0.2788], ["Si", 0.4356, 0.9516, 0.1519], ["Y", 0.2337, 0.267, 0.2746], ["O", 0.941, 0.0664, 0.7825], ["O", 0.4243, 0.6389, 0.5056], ["Si", 0.0757, 0.0054, 0.3688], ["Si", 0.7705, 0.5238, 0.0083], ["Y", 0.6937, 0.921, 0.4909], ["O", 0.7549, 0.4431, 0.1325], ["O", 0.7645, 0.0873, 0.5613], ["O", 0.9985, 0.0339, 0.2546], ["Si", 0.9546, 0.7356, 0.7947], ["O", 0.185, 0.0066, 0.7886], ["O", 0.6645, 0.4945, 0.9226], ["O", 0.1282, 0.2488, 0.1188], ["Si", 0.6259, 0.2313, 0.8868], ["O", 0.7393, 0.2721, 0.7941], ["O", 0.9048, 0.4684, 0.9657], ["O", 0.8096, 0.7661, 0.4866], ["Y", 0.9552, 0.7451, 0.354], ["O", 0.3013, 0.8641, 0.9911], ["Si", 0.2501, 0.2572, 0.0259], ["O", 0.9547, 0.225, 0.9465], ["O", 0.1412, 0.6213, 0.3156], ["Si", 0.8587, 0.0945, 0.2744], ["O", 0.9773, 0.0217, 0.4789], ["O", 0.9206, 0.5456, 0.3408], ["O", 0.5941, 0.0958, 0.8491], ["Y", 0.912, 0.3954, 0.4676], ["Y", 0.9334, 0.3248, 0.0925], ["Si", 0.3953, 0.5279, 0.2175], ["Si", 0.0399, 0.9699, 0.8136], ["O", 0.1714, 0.2185, 0.7085], ["O", 0.8177, 0.7785, 0.8311], ["O", 0.603, 0.6434, 0.6747], ["Y", 0.2542, 0.7698, 0.2238], ["O", 0.5233, 0.097, 0.493], ["Y", 0.6317, 0.7845, 0.7894], ["Y", 0.4519, 0.5015, 0.9592], ["O", 0.9417, 0.242, 0.5785], ["O", 0.0915, 0.3954, 0.3402], ["O", 0.3365, 0.3709, 0.5412], ["O", 0.3207, 0.5676, 0.1141], ["O", 0.8744, 0.1932, 0.3797], ["O", 0.0806, 0.4486, 0.7784], ["O", 0.6142, 0.9172, 0.6623], ["O", 0.254, 0.0348, 0.5686], ["Y", 0.5327, 0.187, 0.1648], ["Si", 0.8921, 0.1351, 0.5089], ["O", 0.4032, 0.1987, 0.3255], ["O", 0.1117, 0.8711, 0.3607], ["O", 0.3621, 0.2733, 0.1088], ["O", 0.3485, 0.8304, 0.3922], ["O", 0.2091, 0.5988, 0.6437], ["Y", 0.1128, 0.5315, 0.9522], ["O", 0.3804, 0.126, 0.7294], ["Si", 0.0549, 0.5144, 0.2741], ["Y", 0.3647, 0.0265, 0.4097], ["O", 0.8397, 0.1596, 0.1588], ["O", 0.279, 0.6443, 0.8918], ["Y", 0.3958, 0.0164, 0.8839], ["O", 0.6435, 0.5235, 0.343], ["O", 0.767, 0.9257, 0.0607], ["O", 0.0907, 0.8112, 0.1348], ["O", 0.4371, 0.4938, 0.7702], ["Y", 0.247, 0.5111, 0.4688], ["O", 0.7604, 0.9983, 0.319], ["O", 0.5226, 0.0062, 0.246], ["Si", 0.4451, 0.7279, 0.3998], ["O", 0.2914, 0.9686, 0.1984], ["Y", 0.1409, 0.9873, 0.0819], ["O", 0.0521, 0.4927, 0.1407], ["O", 0.5079, 0.3142, 0.8756], ["O", 0.0161, 0.6882, 0.9055], ["O", 0.3406, 0.4339, 0.3079], ["O", 0.5448, 0.3046, 0.6331], ["Y", 0.5028, 0.2889, 0.4505], ["Si", 0.0753, 0.5392, 0.6753], ["Y", 0.6821, 0.6219, 0.4952], ["Si", 0.644, 0.4431, 0.2343], ["O", 0.4964, 0.6969, 0.9354], ["Si", 0.242, 0.0947, 0.6873], ["O", 0.7574, 0.4643, 0.5662], ["O", 0.4117, 0.6445, 0.2936], ["O", 0.8403, 0.7741, 0.2299], ["O", 0.0325, 0.848, 0.7463], ["O", 0.0546, 0.4746, 0.5573], ["Y", 0.9765, 0.2621, 0.769], ["Si", 0.3634, 0.7572, 0.9173], ["O", 0.4078, 0.8246, 0.7961], ["Y", 0.642, 0.4393, 0.7284], ["O", 0.6709, 0.2177, 0.0122], ["O", 0.2504, 0.3688, 0.9407]]}, "run_times": ["r²SCAN and HSE06 on the channel's crystal in our DFT code (8 atoms): 40 s on 16 vCPUs (AMD EPYC).", "melt, quench and vibrations of the glass with PET-MAD, 6 runs (108 atoms): 786 to 2,354 s each on 4 vCPUs (AMD EPYC, Intel Xeon).", "r²SCAN relaxation of the glass in our DFT code, 6 runs (108 atoms): 112 to 362 s each on 16 vCPUs (AMD EPYC, Intel Xeon).", "levels of the glass in our DFT code, once with HSE06 and twice with dielectric-dependent PBE0, 6 runs (108 atoms): 221 to 355 s each on 16 vCPUs (AMD EPYC, Intel Xeon).", "melt and quench of the insulator on the channel with PET-MAD, 10 runs (231 atoms): 892 to 1,309 s each on 16 vCPUs (AMD EPYC).", "r²SCAN relaxation of the stack in our DFT code, 10 runs (231 atoms): 173 to 556 s each on 16 vCPUs (AMD EPYC, Intel Xeon)."]}